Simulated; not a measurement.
{"formula": "K4V2S7", "space_group": "C2/m", "property": "spin–orbit splittings at the band edges", "method": {"name": "r²SCAN with spin–orbit coupling", "program": "dft", "known_error": "In our tests on 11 semiconductors with no atom heavier than tellurium, r²SCAN's split-off energies were typically 5% under the measured ones (in Carrier and Wei, arXiv:cond-mat/0403409), while its gaps are usually too narrow, and its spin splittings have had only one test against measurement (Sakano et al., arXiv:1205.3005)."}, "notes": ["The bands, and so the gap, were made self-consistent with spin–orbit coupling, with no atom moved.", "The crystal has an inversion, which with time reversal keeps every level twofold, so no band's spins are split.", "Coordinates of k are in the reciprocal axes of the conventional cell.", "The remaining notes are on the crystal's structure and ground state.", "The gap in r²SCAN+rVV10 is typically 20 to 30% too narrow, by our tests."], "values": {"r²SCAN_gap_without_the_coupling_eV": 1.23, "r²SCAN_gap_with_the_coupling_eV": 1.23, "valence_top_at": "Γ", "conduction_bottom_at": "zone-boundary point k = (1, 0, −0.5)", "valence_spin_splitting_meV": 0, "valence_spin_splitting_coefficient_α_eV_Å": 0, "conduction_spin_splitting_meV": 0, "conduction_spin_splitting_coefficient_α_eV_Å": 0}, "structure": {"cell": {"a": 12.319, "b": 7.084, "c": 8.688, "beta": 105.48}, "sites": [["K", "2a", 0, 0, 0], ["K", "2c", 0, 0, 0.5], ["K", "4i", 0.3356, 0, 0.268], ["V", "4i", 0.3534, 0, 0.7879], ["S", "2b", 0, 0.5, 0], ["S", "4i", 0.1973, 0, 0.8492], ["S", "8j", 0.1303, 0.2572, 0.3429]], "relaxed_in": "r²SCAN+rVV10", "starting_structure": "a calculated one from the Open Quantum Materials Database"}, "ground_state": {"method": "r²SCAN+rVV10", "program": "dft", "energy_above_hull_meV_per_atom": 73, "magnetic_order": "none"}, "notes_on_the_results": {"notes": ["Without the coupling, neither edge is a threefold level that lies clear of the other bands, so no split-off energy is given."]}, "run_times": {"this_property": ["r²SCAN single point (13 atoms, 30 k-points): 11 s on 4 vCPUs (Intel Xeon).", "r²SCAN single point (13 atoms, 120 k-points): 4 s on 16 vCPUs (AMD EPYC).", "r²SCAN single point with band energies (13 atoms, 30 k-points, bands at 61 k-points): 11 s on 16 vCPUs (Intel Xeon).", "r²SCAN single point with band energies (13 atoms, 30 k-points, bands at 10 k-points): 13 s on 4 vCPUs (Intel Xeon).", "r²SCAN+SOC single point with band energies (13 atoms, 30 k-points, with a search for the band edges over many further k-points): 12 s on 16 vCPUs (Intel Xeon).", "Together these used 8.8 vCPU-minutes."]}}